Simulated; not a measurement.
{"formula": "GaTeS3", "space_group": "P2_1/c", "property": "band gap", "method": {"name": "HSE06, without phonons or spin–orbit coupling, but for the values that name the coupling", "program": "dft", "known_error": "In our tests on 27 semiconductors to which it gave under 1 eV, HSE06 missed the measured gap by 0.2 eV on average."}, "notes": ["HSE06's band edges were sought on its k-mesh, at points where the ground state's bands lie at or near their edges, and where its own levels pointed to a narrower gap. So a place that symmetry doesn't fix is usually taken from those bands, and is only rough.", "The change that spin–orbit coupling makes to the gap is from HSE06 made self-consistent with it.", "In our tests on 16 gaps under 4 eV, HSE06 with the coupling was 0.2 eV narrower than measured on average, and it can be 1 eV narrower in an ionic crystal.", "Coordinates of k are in the reciprocal axes of the conventional cell."], "values": {"band_gap_eV": 0.67, "gap_type": "indirect, but nearly direct", "valence_top_at": "zone-boundary point k = (0.5, 0.5, −0.5)", "conduction_bottom_at": "near k = (0.21, 0, −0.22)", "least_direct_gap_eV": 0.69, "least_direct_gap_at": "zone-boundary point k = (0.5, 0.5, −0.5)", "band_gap_with_spin_orbit_eV": 0.62, "gap_type_with_spin_orbit": "direct, or nearly so", "least_direct_gap_with_spin_orbit_eV": 0.62}, "structure": {"cell": {"a": 6.898, "b": 11.796, "c": 6.855, "beta": 115.7}, "sites": [["Ga", "4e", 0.0984, 0.2242, 0.4618], ["Te", "4e", 0.2452, 0.5154, 0.6811], ["S", "4e", 0.1262, 0.7401, 0.8815], ["S", "4e", 0.2479, 0.0468, 0.5145], ["S", "4e", 0.38, 0.1484, 0.0781]], "relaxed_in": "r²SCAN+rVV10", "starting_structure": "a calculated one from the Alexandria database"}, "ground_state": {"method": "r²SCAN+rVV10", "program": "dft", "energy_above_hull_meV_per_atom": 53, "band_gap_eV": 0.38, "band_gap_with_spin_orbit_eV": 0.33, "magnetic_order": "none"}, "notes_on_the_results": {"notes": ["The coupling changes the ground state's gap by at most a third, and on average narrows its direct gaps by under a third of the least one, so the bands are taken not to be inverted by it."]}, "run_times": {"this_property": ["HSE06 single point with band energies (20 atoms, 32 k-points, bands at 1 k-point): 28 s on 32 vCPUs (AMD EPYC).", "HSE06 single point with band energies, 2 runs (20 atoms, bands at 4 k-points): 19 s (10 k-points) and 24 s (20 k-points) on 16 vCPUs (AMD EPYC).", "HSE06+SOC single point with band energies (20 atoms, 20 k-points, bands at 2 k-points): 1.8 min on 32 vCPUs (AMD EPYC).", "Together these used 84 vCPU-minutes."]}}